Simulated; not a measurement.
{"formula": "MnFe14Si", "space_group": "Cmmm", "property": "Bader charges", "method": {"name": "r²SCAN, with Bader's analysis of the density", "program": "our DFT code", "known_error": "In our tests on over 100 crystals, our DFT code's and VASP's mean charges of an element differed by 0.01 e in the median, and by about 0.3 e at most, in perchlorates, where our DFT code's match a calculation with all the electrons."}, "notes": ["Sites are numbered by element in the order of the structure's list, and are given only where an element's atoms differ by 0.05 e or more.", "A Bader charge is not an oxidation state: in a salt it's usually smaller, and in an alloy it also counts how the atoms share the space.", "Our own script averages the atoms' charges, and gives any maximum of the density on a bond between two like atoms of a non-metal or metalloid to those atoms.", "Electrons between the atoms, as in an electride, count as an atom's unless the density has a maximum there.", "The remaining notes are on the crystal's structure and ground state.", "r²SCAN puts the magnetic metals Cr, Fe and Co too low in energy beside many of their compounds, so one that has been made can seem unstable, most of all where that element is among its competing phases.", "r²SCAN can give a metal moments that are too large, or that the real one lacks, and can choose the wrong order."], "structure": {"cell": {"a": 5.75, "b": 8.072, "c": 8.079}, "sites": [["Mn", "2a", 0, 0, 0], ["Fe", "2c", 0.5, 0, 0.5], ["Fe", "2d", 0, 0, 0.5], ["Fe", "4e", 0.25, 0.25, 0], ["Fe", "4f", 0.25, 0.25, 0.5], ["Fe", "8n", 0, 0.2502, 0.2464], ["Fe", "8o", 0.2511, 0, 0.254], ["Si", "2b", 0.5, 0, 0]], "relaxed_in": "r²SCAN", "starting_structure": "a calculated one from the Alexandria database"}, "values": {"mean_charges_e": {"Mn": 0.29, "Fe": 0.01, "Si": -0.39}, "charges_of_unlike_sites_e": {"Fe1": 0.0, "Fe2": -0.02, "Fe3": -0.05, "Fe4": 0.04, "Fe5": 0.04, "Fe6": 0.0}, "mean_basin_volumes_Å3": {"Mn": 11.1, "Fe": 11.6, "Si": 14.1}}, "ground_state": {"method": "r²SCAN", "program": "our DFT code", "energy_above_hull_meV_per_atom": 37, "magnetic_order": "ferromagnetic"}, "run_times": {"this_property": ["Our DFT code, r²SCAN single point with Bader charges (16 atoms, 1,152 k-points, spin-polarised): 2.6 min on 16 vCPUs (AMD EPYC)."]}}